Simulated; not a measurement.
{"material": "amorphous Si₅₈N₄₂ at 2.800 g/cm³", "family": "covalent amorphous films", "design": {"base": "Si", "second": "N", "second_percent": 42, "third": null, "third_percent": 0, "fourth": null, "fourth_percent": 0, "packing": 101}, "nominal_atomic_percent": {"N": 42.0, "Si": 58.0}, "method": "One cell of this glass, which learned potentials quenched from the melt and DFT then relaxed. One cell's values scatter about the glass's. Springs hindered gas molecules from forming while it was hot, and where there is Si they also hinder any O from bonding to C or H. The density is an input. So fast a quench leaves far more dangling bonds than a real film has, and the composition may really crystallise or unmix. VASP then calculated the cells in r²SCAN+rVV10 at one k-point, without spin. A cell counts as relaxed if no force is over 0.15 eV/Å. A learned potential proposes how the ions follow a strain or a field, and directions in which it slides are pinned. That can leave one cell's modulus a fifth too high. The moduli are Voigt's averages, an upper bound. Neighbours are counted within 0.4 Å of the sum of their covalent radii but not across four-membered rings, and their means are over the atoms other than hydrogen. The mean bond length averages each kind of bond's median, and leaves out bonds to hydrogen. The formation energy is from the elements' crystals and molecules, whose runs had their own cutoff and k-meshes, with no correction. The electrons' responses are plain r²SCAN's. The spectrum is of independent electrons on a finer mesh, with the empty bands raised by HSE06's shift. The index is at 633 nm, from ε∞ in a finite field, with that spectrum's dispersion. A defect's absorption can pull a cell's index below √ε∞.", "check_against_measurements": {"summary": "Against measurements on deposited films, at their measured densities, this method's mean error, and its root-mean-square error in a change, were: Young's modulus 15% high and 31% (9 cases, and 4 with no value); index 31% high and 76% (10 cases, and 7 with no value); dielectric constant κ 4% low and 23% (13 cases, and 1 with no value). Over amorphous materials of all sorts, they were 1% high and 2% for 50 bond lengths, and 1% high and 13% for 53 coordination numbers. The index did no better than predicting no change. No formation energy or thermal conductivity was compared.", "properties": {"Young's modulus": {"bar": "missed, with an error in a change of 31%, against a bar of 22% and 143% for predicting no change", "least_change_taken_as_resolved": "37%"}, "dielectric constant κ": {"bar": "missed, with an error in a change of 23%, against a bar of 15% and 40% for predicting no change", "least_change_taken_as_resolved": "27%"}, "mean bond length": {"bar": "missed, with an error in a change of 2.7% among films, against a bar of 2% and 22% for predicting no change", "least_change_taken_as_resolved": "4%"}, "mean coordination number": {"bar": "missed, with an error in a change of 13% (15% among films), against a bar of 10% and 69% for predicting no change", "least_change_taken_as_resolved": "17%"}}, "failed": {"refractive index": "an error in a change of 76%, against a bar of 3.5% and 18% for predicting no change"}}, "atoms_in_the_cell": {"N": 42, "Si": 58}, "density_g_per_cm3": 2.8, "youngs_modulus_gpa": 187.85, "mean_coordination": 3.62, "mean_bond_length_angstrom": 1.925, "formation_energy_ev_per_atom": -0.623, "pressure_gpa": 0.746, "bulk_modulus_gpa": 128.812, "shear_modulus_gpa": 74.725, "hse06_gap_between_levels_at_gamma_ev": 0.652, "failures": ["It gave no response to a field. Its ε∞ was very uneven or far too large, as a level in the gap can make it, and is left out."], "structure_from_the_learned_potential": {"cubic_cell_side_angstrom": 10.956, "positions_angstrom": {"N": [[4.18, 2.18, 0.789], [10.801, 7.6, 3.494], [0.472, 3.205, 8.673], [3.694, 8.334, 5.754], [8.89, 4.355, 8.554], [6.455, 0.613, 0.703], [8.222, 10.505, 8.58], [8.798, 2.104, 1.8], [7.913, 10.794, 2.957], [10.834, 0.479, 9.07], [10.79, 10.798, 2.756], [7.637, 10.951, 5.814], [9.57, 1.445, 4.658], [6.182, 8.981, 1.599], [2.5, 1.439, 9.372], [4.392, 10.828, 2.559], [2.128, 1.165, 3.834], [3.396, 7.135, 10.91], [1.289, 9.654, 4.864], [0.886, 6.011, 9.804], [10.245, 8.648, 9.518], [1.787, 9.089, 1.85], [5.519, 4.865, 10.188], [4.208, 5.047, 1.609], [4.074, 7.725, 2.672], [2.053, 3.796, 0.105], [1.718, 0.969, 0.992], [1.746, 6.298, 1.83], [5.757, 9.457, 4.395], [9.349, 1.863, 7.241], [3.695, 0.105, 5.408], [10.528, 4.858, 2.6], [1.106, 1.134, 6.58], [3.675, 10.441, 10.923], [10.164, 7.095, 0.794], [5.615, 10.052, 7.217], [8.463, 1.945, 9.952], [8.564, 9.612, 0.4], [8.369, 8.654, 4.643], [0.219, 2.537, 2.598], [10.189, 3.923, 0.048], [10.682, 3.614, 6.056]], "Si": [[1.173, 4.427, 5.434], [4.71, 0.514, 0.965], [3.336, 5.652, 7.885], [3.925, 4.93, 4.768], [2.372, 6.925, 9.486], [5.319, 0.545, 8.199], [7.392, 10.02, 4.391], [0.595, 6.719, 5.23], [0.514, 9.875, 9.604], [5.366, 4.729, 8.465], [6.868, 4.316, 0.35], [4.712, 9.723, 5.767], [5.112, 2.977, 3.895], [10.651, 1.886, 5.901], [6.654, 3.168, 5.602], [8.117, 8.032, 6.246], [5.136, 3.434, 1.616], [2.439, 4.712, 1.613], [0.65, 9.303, 3.245], [2.751, 7.654, 1.556], [8.857, 6.116, 8.661], [1.044, 1.092, 2.522], [8.753, 3.645, 10.096], [10.43, 6.982, 10.042], [3.047, 3.76, 6.607], [7.305, 5.748, 3.268], [1.083, 1.567, 8.421], [5.148, 2.671, 7.32], [1.962, 10.271, 0.532], [0.066, 6.419, 2.113], [3.454, 10.867, 9.238], [7.345, 9.954, 7.196], [9.329, 0.853, 3.017], [4.778, 6.092, 0.219], [7.657, 5.29, 5.528], [4.346, 6.793, 6.182], [4.842, 6.151, 3.067], [8.772, 8.018, 1.184], [6.568, 7.436, 0.744], [9.612, 6.399, 6.459], [1.003, 3.929, 3.231], [6.4, 6.543, 7.152], [2.143, 9.028, 8.307], [1.964, 8.463, 5.992], [7.314, 10.253, 1.397], [10.055, 3.529, 7.637], [2.6, 2.145, 0.047], [9.196, 0.924, 8.778], [8.581, 9.182, 9.641], [0.698, 4.27, 10.096], [5.012, 9.2, 2.84], [8.225, 1.557, 5.786], [7.02, 7.488, 9.28], [1.974, 0.253, 5.307], [8.853, 7.618, 3.405], [3.873, 0.929, 3.859], [7.557, 1.924, 0.492], [10.017, 3.412, 1.696]]}}, "structure_relaxed_by_dft": {"cubic_cell_side_angstrom": 10.956, "positions_angstrom": {"N": [[4.178, 2.165, 0.772], [10.86, 7.599, 3.525], [0.445, 3.211, 8.675], [3.693, 8.34, 5.728], [8.859, 4.35, 8.563], [6.459, 0.603, 0.73], [8.24, 10.492, 8.605], [8.804, 2.1, 1.805], [7.934, 10.776, 2.974], [10.84, 0.478, 9.052], [10.79, 10.794, 2.756], [7.648, 0.015, 5.814], [9.559, 1.454, 4.656], [6.182, 8.967, 1.632], [2.493, 1.432, 9.365], [4.381, 10.816, 2.553], [2.13, 1.156, 3.824], [3.419, 7.144, 10.902], [1.297, 9.667, 4.862], [0.89, 6.021, 9.831], [10.236, 8.643, 9.532], [1.785, 9.098, 1.824], [5.553, 4.851, 10.146], [4.189, 5.037, 1.561], [4.07, 7.724, 2.676], [2.045, 3.79, 0.097], [1.72, 0.96, 0.982], [1.744, 6.307, 1.801], [5.759, 9.469, 4.409], [9.33, 1.872, 7.237], [3.7, 0.111, 5.409], [10.57, 4.85, 2.588], [1.079, 1.127, 6.571], [3.679, 10.434, 10.903], [10.158, 7.113, 0.814], [5.628, 10.056, 7.234], [8.476, 1.94, 9.954], [8.564, 9.609, 0.435], [8.358, 8.631, 4.69], [0.234, 2.532, 2.584], [10.191, 3.919, 0.054], [10.665, 3.632, 6.053]], "Si": [[1.185, 4.414, 5.427], [4.715, 0.495, 0.954], [3.327, 5.66, 7.858], [3.862, 4.938, 4.738], [2.394, 6.909, 9.475], [5.369, 0.586, 8.215], [7.402, 10.01, 4.406], [0.588, 6.715, 5.219], [0.515, 9.869, 9.55], [5.345, 4.743, 8.421], [6.843, 4.265, 0.338], [4.72, 9.73, 5.785], [5.062, 2.981, 3.889], [10.639, 1.901, 5.888], [6.635, 3.199, 5.571], [8.152, 8.07, 6.337], [5.101, 3.431, 1.617], [2.422, 4.719, 1.591], [0.67, 9.317, 3.245], [2.762, 7.661, 1.546], [8.851, 6.109, 8.657], [1.045, 1.084, 2.512], [8.75, 3.645, 10.112], [10.419, 6.976, 10.052], [3.001, 3.746, 6.651], [7.346, 5.707, 3.158], [1.085, 1.582, 8.405], [5.122, 2.667, 7.299], [1.972, 10.272, 0.503], [0.072, 6.424, 2.123], [3.488, 10.884, 9.21], [7.354, 9.993, 7.208], [9.332, 0.856, 3.021], [4.81, 6.095, 0.18], [7.612, 5.346, 5.452], [4.355, 6.795, 6.165], [4.818, 6.137, 3.045], [8.785, 8.039, 1.268], [6.602, 7.377, 0.892], [9.584, 6.376, 6.432], [1.027, 3.919, 3.233], [6.395, 6.627, 7.133], [2.168, 9.019, 8.282], [1.967, 8.459, 5.967], [7.309, 10.243, 1.431], [10.031, 3.535, 7.637], [2.594, 2.138, 0.032], [9.202, 0.927, 8.78], [8.565, 9.171, 9.679], [0.689, 4.27, 10.094], [5.007, 9.199, 2.862], [8.201, 1.591, 5.774], [7.007, 7.428, 9.333], [1.976, 0.267, 5.314], [8.888, 7.563, 3.494], [3.879, 0.929, 3.853], [7.554, 1.922, 0.496], [10.022, 3.408, 1.705]]}}, "run_times": ["melt and quenches on learned NEPs in LAMMPS, and an anneal on PET-MAD-S 1.6, 6 runs (100 atoms): 3,886 to 5,588 s each on 4 vCPUs (AMD EPYC).", "r²SCAN+rVV10 relaxation in VASP, 6 runs (100 atoms): 448 to 1,775 s each on 16 vCPUs (AMD EPYC, Intel Xeon).", "r²SCAN response to a field in VASP, 3 runs (100 atoms): 1,472 to 1,981 s each on 16 vCPUs (AMD EPYC).", "r²SCAN+rVV10 force constants in VASP, 3 runs (100 atoms): 628 to 820 s each on 16 vCPUs (AMD EPYC, Intel Xeon).", "r²SCAN+rVV10 elastic constants in VASP, 6 runs (100 atoms): 889 to 2,487 s each on 16 vCPUs (AMD EPYC).", "HSE06 levels in VASP, 4 runs (100 atoms): 69 to 192 s each on 16 vCPUs (AMD EPYC, Intel Xeon).", "r²SCAN optical spectrum in VASP, 4 runs (100 atoms): 334 to 538 s each on 16 vCPUs (AMD EPYC).", "r²SCAN response to a field in VASP, with no result: 89 s on 16 vCPUs (AMD EPYC)."]}